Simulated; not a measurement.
{"formula": "RhPS", "space_group": "Pca2_1", "property": "piezoelectric response", "method": {"name": "r²SCAN, from the Berry phases and stresses of strained cells, the Born charges and the vibrations at Γ, at 0 K", "program": "dft", "known_error": "In our tests of r²SCAN on three crystals like wurtzite, d₃₃ was 2 to 20% from the measured one, and a soft crystal's coefficients, or those whose electrons' and atoms' parts largely cancel, can be much further off."}, "notes": ["The coefficients are the independent ones of one domain, in Voigt's notation, with x along a and y in the plane of a and b. e is for a held strain, and d for a free crystal. Both change sign in the inverted crystal.", "The remaining notes are on the crystal's structure and ground state.", "The gap in r²SCAN is typically 20 to 30% too narrow, by our tests."], "values": {"largest_longitudinal_e_C_per_m2": 0.2, "largest_longitudinal_d_pC_per_N": 0.9, "largest_shear_d_pC_per_N": 1.7, "size_of_hydrostatic_d_pC_per_N": 0.0, "largest_longitudinal_g_mV_m_per_N": 5.7, "largest_thickness_coupling_k2_percent": 0.1, "largest_shear_thickness_coupling_k2_percent": 0.2, "largest_clamped_film_e31f_C_per_m2": 0.25, "largest_harvesting_figure_GPa": 0.37, "e_C_per_m2": {"e15": 0.16, "e24": 0.04, "e31": 0.23, "e32": -0.14, "e33": -0.06}, "d_pC_per_N": {"d15": 1.7, "d24": 0.5, "d31": 0.7, "d32": -0.5, "d33": -0.2}, "elastic_constants_GPa": {"C11": 382, "C12": 67.1, "C13": 69.5, "C22": 363, "C23": 65.5, "C33": 390, "C44": 90.6, "C55": 91.1, "C66": 92.2}}, "structure": {"cell": {"a": 5.661, "b": 5.698, "c": 5.641}, "sites": [["Rh", "4a", 0.0091, 0.2408, 0], ["P", "4a", 0.1094, 0.1342, 0.387], ["S", "4a", 0.1096, 0.6431, 0.1043]], "relaxed_in": "r²SCAN", "starting_structure": "a calculated one from the Open Quantum Materials Database"}, "ground_state": {"method": "r²SCAN", "program": "dft", "energy_above_hull_meV_per_atom": 0, "magnetic_order": "none"}, "notes_on_the_results": {"notes": ["The longitudinal e is largest in size along (x, y, z) = (0.84, 0.00, 0.55), at +0.20 C/m². Of that, −0.05 comes from the electrons with the atoms held, and +0.25 from the atoms' shifts, to which the vibration at 385 cm⁻¹ (80% P and 18% Rh, by kinetic energy) gives +0.13.", "A plate's most nearly longitudinal thickness vibration has a coupling k² of up to 0.1%, with the plate's normal along (x, y, z) = (0.81, 0.00, 0.58). Along it, the static permittivity with the cell held is 18.3, and the stiffness against stretching is 324 GPa. A shear thickness vibration's k² is up to 0.2%, with the normal along a. Its motion is along (x, y, z) = (0.00, 0.00, 1.00), with an e of 0.16 C/m² in size and a stiffness at zero field of 91.1 GPa. The static permittivity along that normal is 18.1.", "In a film that its substrate holds in the plane, the transverse coefficient e₃₁,f, which is the charge on its faces for a stretch in the plane, is up to 0.25 C/m² in size, with the film's normal along c. With that normal, e₃₁,f is +0.25 C/m² for a stretch along (x, y, z) = (1.00, 0.00, 0.00), against −0.13 for one across that. Of the +0.25, −0.12 comes from the electrons with the atoms held, and +0.37 from the atoms' shifts. The harvesting figure e₃₁,f²/ε is up to 0.37 GPa, with the normal along c, where the film's relative permittivity is 18.5.", "In size, the largest longitudinal d is 0.9 pC/N, along (x, y, z) = (0.83, 0.00, 0.56). The largest voltage coefficient g of a plate with electrodes on its faces, which is d over the free crystal's permittivity, both along its normal, is 5.7 mV m/N, along (x, y, z) = (0.83, 0.00, 0.55). The largest shear coefficient of any cut is 1.7 pC/N in size, with the field along a, and the shear in a plane that contains the field. The hydrostatic coefficient, which is the polarisation that an equal pressure on all sides gives, is 0.0 pC/N in size. For a field along the polar axis, in whichever sense gives the larger result, the least of the three principal strain coefficients is −0.5 pC/N. That is no further from zero than its error of 0.8 pC/N, so its sign isn't settled."]}, "run_times": {"this_property": ["r²SCAN DFPT Γ-point phonons, permittivity and Born charges with their ground state (12 atoms, 96 k-points, further k-points of its own for the field's response): 50 s on 16 vCPUs (AMD EPYC).", "r²SCAN single point with Berry-phase polarisation, 7 runs (12 atoms, 6×6×6 k-mesh): 42 to 53 s each on 4 vCPUs (Intel Xeon), summing to 5.8 min.", "Together these used 36 vCPU-minutes."]}}